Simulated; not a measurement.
{"formula": "EuIr4In2Ge4", "space_group": "I-42m", "property": "infrared spectrum", "method": {"name": "PBEsol+U (U = 8.8 eV on Eu), from the harmonic vibrations at Γ and the Born charges", "program": "dft", "known_error": "In our tests of r²SCAN on 200 measured infrared and Raman lines of 41 crystals, half of the frequencies were within 1.6% and nine in ten within 7%, soft ones worst, but no intensity was compared with a measurement; none of those tests was on a magnet or was in PBEsol+U."}, "notes": ["By symmetry, the optical modes are 4A1 + 2B1, seen in Raman spectra alone; 5B2 + 8E, seen in both Raman and infrared spectra; and 3A2, seen in neither.", "Only a few kinds of bond are examined in naming a mode's motion, so it may also stretch others.", "The lines are at their harmonic, transverse frequencies. Stability away from Γ wasn't calculated. Intensities are areas, averaged over directions and for a mole of the formula as it's written. A relative one has the largest as 100, and is null where symmetry forbids the line. Brackets give the direction of the field that is absorbed. Only the main shares of the kinetic energy are given.", "The remaining notes are on the crystal's structure and ground state.", "r²SCAN puts Eu's filled 4f levels too high, which narrows the gap of a compound of divalent Eu or closes it, and its volume can be 5% too small.", "In an intermetallic compound, boride, carbide or silicide of a transition metal, the gap in r²SCAN can be too wide as well as too narrow.", "r²SCAN can choose the wrong magnetic order, or give one to a crystal that really has none."], "caution": "Some of these results are doubtful; see the notes after them.", "structure": {"cell": {"a": 6.941, "c": 8.714}, "sites": [["Eu", "2a", 0, 0, 0], ["Ir", "8i", 0.1592, 0.1592, 0.3978], ["In", "4c", 0, 0.5, 0], ["Ge", "8i", 0.1817, 0.1817, 0.694]], "relaxed_in": "r²SCAN", "starting_structure": "a calculated one from the Materials Project"}, "values": {"infrared_active_lines": 13, "strongest_line_cm-1": null}, "ground_state": {"method": "r²SCAN", "program": "dft", "energy_above_hull_meV_per_atom": 0, "magnetic_order": "antiferromagnetic"}, "notes_on_the_results": {"notes": ["In r²SCAN the gap is under 0.3 eV, so the crystal was relaxed again in PBEsol+U, with a U of 8.8 eV on Eu. These results are for that crystal, and the structure that is given is the one from which it began. The new cell is 0.7% smaller, and its gap on the k-mesh is 0.18 eV. In PBEsol+U the gap is only 0.16 eV, under the 0.3 eV that we ask of an infrared spectrum. So the spectrum's numbers are only as calculated, and none but the number of lines counts as a value.", "The second strongest line, at 296 cm⁻¹, is 83% as strong as the strongest, so a small error could make them change places.", "The Born charges, as means over directions and each element's atoms, are 2.19 for Eu, −5.64 for Ir, 3.16 for In and 3.52 for Ge. A line's dipole needn't follow from the mean Born charges, since their principal values run from −7.05 to −4.85 for Ir, from 1.72 to 5.71 for In and from 2.15 to 5.32 for Ge.", "Spin–orbit coupling closes the gap in r²SCAN, so these values, which leave it out, may be far off."]}, "run_times": {"this_property": ["PBEsol+U single point, 6 runs (22 atoms, spin-polarised): from 19 s (36 k-points) to 58 s (96 k-points) on 4 vCPUs (Intel Xeon), summing to 3.5 min.", "PBEsol+U search for the lowest filling of the orbitals, 2 runs (22 atoms, 8 k-points, spin-polarised, light settings): 8 to 23 s each on 4 vCPUs.", "PBEsol+U relaxation (22 atoms, 54 k-points, spin-polarised, 6 steps): 16 s on 16 vCPUs (AMD EPYC).", "PBEsol+U single point with band energies, 3 runs (22 atoms, 96 k-points, spin-polarised): from 22 s (bands at 39 k-points) to 35 s (bands at 18 k-points) on 16 vCPUs, summing to 91 s.", "PBEsol+U DFPT Γ-point phonons, permittivity and Born charges with their ground state (22 atoms, 96 k-points, further k-points of its own for the field's response, spin-polarised): 9.3 min on 16 vCPUs (Intel Xeon).", "Together these used 3.2 vCPU-hours."]}}